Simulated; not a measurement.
{"formula": "SnGeTe3", "space_group": "P-31m", "property": "one free layer's structure and bands, and the energy to peel it off the crystal", "method": {"name": "r²SCAN+rVV10", "program": "dft", "known_error": "In our tests its exfoliation energies lay within the wide scatter of measurements for three crystals and 35% under the one measurement for a fourth, and of gapless layers only graphene has been compared, whose work function it put 0.3 eV too low."}, "notes": ["The layer's values leave out spin–orbit coupling.", "The shortest contact between the crystal's layers is Te–Te.", "The layer was relaxed with about 14 Å of vacuum between its images, keeping its symmetry, and wasn't tested for distortions or unstable vibrations. Its cell is converged to about 0.3% by its stress, with any steps made between relaxations in fixed cells.", "The space group and the ground state are the bulk crystal's, as are the sizes of the errors in the later notes, though their warnings about the method hold for the layer too."], "caution": "Some of these results are doubtful; see the notes after them.", "values": {"exfoliation_energy_meV_per_Å2": 20.1, "exfoliation_energy_meV_per_atom": 89, "exfoliation_energy_from_a_better_stacking_meV_per_Å2": 20.6, "layer_band_gap_eV": 0.0, "layer_work_function_eV": 4.96, "layer_magnetic_order": "none", "layer_thickness_between_outermost_nuclei_Å": 3.99, "layer_strain_when_freed_percent": -0.4, "layer_spacing_in_the_crystal_Å": 7.17, "shortest_contact_between_layers_Å": 3.88}, "structure": {"free_layer": {"layer_group_in_its_standard_setting": "p-31m", "cell": {"a": 7.124, "b": 7.124, "gamma": 120.0}, "columns": ["element", "x", "y", "height_Å"], "atoms": [["Sn", 0.3333, 0.6667, 0.0], ["Sn", 0.6667, 0.3333, 0.0], ["Ge", 0.0, 0.0, -1.211], ["Ge", 0.0, 0.0, 1.211], ["Te", 0.0, 0.3445, -1.996], ["Te", 0.3445, 0.0, -1.996], ["Te", 0.6555, 0.6555, -1.996], ["Te", 0.0, 0.6555, 1.996], ["Te", 0.3445, 0.3445, 1.996], ["Te", 0.6555, 0.0, 1.996]], "relaxed_in": "r²SCAN+rVV10"}, "bulk_crystal": {"cell": {"a": 7.153, "c": 7.173}, "sites": [["Sn", "2c", "1/3", "2/3", 0], ["Ge", "2e", 0, 0, 0.1691], ["Te", "6k", 0.3438, 0, 0.2791]], "relaxed_in": "r²SCAN+rVV10", "starting_structure": "a calculated one from the Alexandria database"}}, "ground_state": {"method": "r²SCAN+rVV10", "program": "dft", "energy_above_hull_meV_per_atom": 0, "magnetic_order": "none"}, "notes_on_the_results": {"notes": ["By an estimate from runs of rigid layers, the crystal would gain 0.6 meV/Å² by sliding its layers to another stacking.", "The remaining notes are on the crystal's structure and ground state.", "Learned potentials relaxed some other structures of this formula and put them higher, and DFT didn't calculate them, so one may still be lower."]}, "run_times": {"this_property": ["r²SCAN+rVV10 single point, 6 runs (10 atoms, 640 k-points): 12 to 35 s each on 16 vCPUs (AMD EPYC), summing to 1.9 min.", "r²SCAN+rVV10 single point, 2 runs (10 atoms, 64 k-points, cell with vacuum): 17 s each on 4 vCPUs (AMD EPYC).", "r²SCAN+rVV10 relaxation in a fixed cell, 3 runs (10 atoms, 64 k-points, cell with vacuum, 5 steps): 10 to 14 s each on 16 vCPUs (AMD EPYC), summing to 37 s.", "r²SCAN+rVV10 single point with band energies (10 atoms, 64 k-points, bands at 55 k-points, cell with vacuum): 21 s on 16 vCPUs (AMD EPYC).", "Together these used 48 vCPU-minutes."]}}